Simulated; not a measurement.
{"formula": "Y3MnGaS7", "space_group": "P6_3", "property": "phonon spectrum", "method": {"name": "harmonic phonons by finite displacements in r²SCAN", "program": "The DFT code for the forces and phonopy 4.13 for the interpolation, with our own scripts for the force constants and sums", "known_error": "In our tests of r²SCAN on magnetic insulators, mostly with a U, the highest optical frequency at Γ, without any longitudinal shift, was typically 1% from the measured one and at worst 35% (17 crystals), and the entropy, which lacks the spins' part, up to 22% too low (4)."}, "notes": ["The force constants are from frozen waves at 4 distinct wavevectors, on a superlattice that is at least 12 Å across.", "The LO–TO splitting is from Born charges and ε∞ found by perturbation theory with PBEsol+U, on the crystal as relaxed in PBEsol+U, with a U of 3.9 eV on Mn, so the longitudinal modes and the highest frequency are less sure than the rest.", "The optical frequencies at Γ are without the shift of the longitudinal modes.", "The sums over the modes are given whether or not the crystal survives to each temperature, and leave out anharmonicity, thermal expansion and the spins' part.", "An instability between the calculated wavevectors could be missed, as could a weak one to a uniform strain.", "The Debye temperature is that of a Debye spectrum with the same mean frequency, and can lie far from the usual one, which rests on the sound waves.", "The dispersion's lines are in the reciprocal axes of the conventional cell, and run from Γ up to the wave that doubles the primitive cell. A point with * is interpolated, which is least sure for the lowest branches, and can make a real mode imaginary. At ζ = 0 the longitudinal modes have their shift for that direction.", "The remaining notes are on the crystal's structure and ground state.", "r²SCAN can choose the wrong magnetic order, or give one to a crystal that really has none."], "caution": "The crystal's structure or ground state is in some doubt; see the notes after the results.", "values": {"has_imaginary_modes": false, "highest_frequency_cm-1": 398, "optical_frequencies_at_gamma_cm-1": [63, 86, 90, 90, 96, 97, 97, 99, 99, 100, 103, 103, 113, 113, 117, 117, 119, 119, 142, 142, 154, 154, 154, 157, 170, 172, 178, 191, 196, 196, 202, 202, 203, 204, 208, 208, 212, 212, 225, 232, 232, 232, 232, 233, 242, 242, 243, 245, 245, 258, 258, 259, 262, 262, 276, 277, 277, 291, 294, 297, 297, 351, 351, 352, 357, 361, 361, 387, 387], "highest_longitudinal_frequency_at_gamma_cm-1": 398, "frequencies_at_zone_boundary_cm-1": {"M": [52, 52, 58, 60, 76, 78, 83, 87, 94, 94, 98, 102, 104, 106, 107, 109, 112, 114, 119, 122, 123, 137, 143, 148, 152, 163, 167, 170, 180, 180, 184, 190, 193, 198, 202, 202, 205, 206, 208, 214, 217, 221, 226, 229, 235, 239, 240, 244, 247, 248, 248, 250, 252, 257, 261, 262, 277, 277, 287, 289, 290, 298, 299, 308, 351, 353, 355, 361, 364, 367, 387, 387], "L": [67, 67, 76, 76, 80, 80, 83, 83, 88, 88, 94, 94, 101, 101, 112, 112, 124, 124, 125, 125, 129, 129, 141, 141, 150, 150, 157, 157, 181, 181, 191, 191, 194, 194, 203, 203, 206, 206, 215, 215, 219, 219, 223, 223, 229, 229, 234, 234, 243, 243, 252, 252, 264, 264, 269, 269, 276, 276, 283, 283, 292, 292, 299, 299, 355, 355, 357, 357, 360, 360, 389, 389], "A": [68, 68, 75, 75, 78, 78, 80, 80, 81, 81, 101, 101, 103, 103, 111, 111, 123, 123, 123, 123, 126, 126, 142, 142, 153, 153, 155, 155, 172, 172, 182, 182, 200, 200, 203, 203, 206, 206, 217, 217, 226, 226, 228, 228, 231, 231, 242, 242, 246, 246, 250, 250, 260, 260, 264, 264, 279, 279, 283, 283, 292, 292, 297, 297, 354, 354, 356, 356, 359, 359, 391, 391]}, "dispersion_cm-1": {"(ζ, 0, 0)": {"ζ = 0": [0, 0, 0, 63, 86, 90, 90, 96, 97, 98, 99, 99, 100, 103, 103, 113, 113, 117, 118, 119, 119, 142, 142, 154, 154, 156, 157, 170, 172, 178, 191, 196, 201, 202, 202, 203, 204, 208, 212, 212, 225, 225, 232, 232, 232, 233, 241, 242, 243, 245, 245, 249, 258, 259, 262, 262, 276, 277, 277, 291, 293, 294, 297, 306, 351, 352, 357, 361, 361, 363, 387, 387], "ζ = 1/4*": [30, 31, 48, 65, 80, 83, 85, 86, 92, 96, 100, 103, 104, 104, 106, 112, 113, 118, 119, 119, 120, 140, 143, 151, 153, 159, 162, 170, 173, 181, 188, 193, 196, 197, 202, 204, 207, 208, 210, 212, 221, 225, 228, 229, 234, 236, 242, 242, 244, 246, 246, 251, 254, 257, 260, 263, 275, 279, 281, 290, 293, 297, 298, 307, 351, 353, 355, 361, 363, 365, 387, 387], "ζ = 1/2": [52, 52, 58, 60, 76, 78, 83, 87, 94, 94, 98, 102, 104, 106, 107, 109, 112, 114, 119, 122, 123, 137, 143, 148, 152, 163, 167, 170, 180, 180, 184, 190, 193, 198, 202, 202, 205, 206, 208, 214, 217, 221, 226, 229, 235, 239, 240, 244, 247, 248, 248, 250, 252, 257, 261, 262, 277, 277, 287, 289, 290, 298, 299, 308, 351, 353, 355, 361, 364, 367, 387, 387]}, "(ζ, ζ, 0)": {"ζ = 0": [0, 0, 0, 63, 86, 90, 90, 96, 97, 98, 99, 99, 100, 103, 103, 113, 113, 117, 118, 119, 119, 142, 142, 154, 154, 156, 157, 170, 172, 178, 191, 196, 201, 202, 202, 203, 204, 208, 212, 212, 225, 225, 232, 232, 232, 233, 241, 242, 243, 245, 245, 249, 258, 259, 262, 262, 276, 277, 277, 291, 293, 294, 297, 306, 351, 352, 357, 361, 361, 363, 387, 387], "ζ = 1/3*": [56, 62, 62, 64, 69, 69, 81, 81, 93, 99, 101, 101, 109, 109, 109, 111, 112, 112, 114, 122, 122, 134, 146, 146, 148, 167, 167, 176, 177, 177, 181, 192, 192, 199, 201, 201, 207, 207, 211, 211, 213, 219, 226, 232, 232, 241, 241, 241, 247, 247, 247, 253, 253, 257, 260, 260, 279, 283, 283, 289, 290, 298, 298, 309, 351, 353, 353, 364, 364, 364, 387, 387], "ζ = 1/2": [52, 52, 58, 60, 76, 78, 83, 87, 94, 94, 98, 102, 104, 106, 107, 109, 112, 114, 119, 122, 123, 137, 143, 148, 152, 163, 167, 170, 180, 180, 184, 190, 193, 198, 202, 202, 205, 206, 208, 214, 217, 221, 226, 229, 235, 239, 240, 244, 247, 248, 248, 250, 252, 257, 261, 262, 277, 277, 287, 289, 290, 298, 299, 308, 351, 353, 355, 361, 364, 367, 387, 387]}, "(0, 0, ζ)": {"ζ = 0": [0, 0, 0, 63, 86, 90, 90, 96, 97, 97, 99, 99, 100, 103, 103, 113, 113, 117, 117, 119, 119, 142, 142, 154, 154, 154, 157, 172, 178, 181, 195, 196, 196, 202, 202, 203, 208, 208, 212, 212, 223, 229, 232, 232, 232, 232, 233, 242, 242, 245, 245, 258, 258, 259, 262, 262, 274, 276, 277, 277, 294, 297, 297, 308, 351, 351, 354, 357, 361, 361, 387, 398], "ζ = 1/4*": [42, 42, 69, 72, 78, 84, 85, 87, 87, 96, 97, 99, 101, 103, 105, 107, 108, 117, 121, 122, 125, 145, 150, 151, 151, 151, 154, 167, 171, 176, 183, 196, 198, 202, 204, 205, 207, 208, 211, 216, 216, 225, 227, 233, 233, 233, 239, 239, 240, 248, 253, 255, 257, 260, 261, 261, 273, 279, 279, 291, 292, 293, 296, 302, 352, 354, 357, 358, 359, 360, 388, 396], "ζ = 1/2": [68, 68, 75, 75, 78, 78, 80, 80, 81, 81, 101, 101, 103, 103, 111, 111, 123, 123, 123, 123, 126, 126, 142, 142, 153, 153, 155, 155, 172, 172, 182, 182, 200, 200, 203, 203, 206, 206, 217, 217, 226, 226, 228, 228, 231, 231, 242, 242, 246, 246, 250, 250, 260, 260, 264, 264, 279, 279, 283, 283, 292, 292, 297, 297, 354, 354, 356, 356, 359, 359, 391, 391]}}, "density_of_states": {"bin_width_cm-1": 20, "percent_of_modes": [0, 0, 2, 6, 8, 10, 5, 6, 4, 6, 10, 9, 8, 6, 8, 1, 0, 6, 2, 3]}, "mean_frequency_cm-1": 202, "mean_frequency_by_element_cm-1": {"Y": 133, "Mn": 149, "Ga": 189, "S": 240}, "debye_temperature_of_the_mean_frequency_K": 387, "widest_gap_cm-1": 42, "branch_groups": [{"branches": 64, "range_cm-1": [0, 309], "kinetic_energy_percent": {"S": 56, "Y": 28}}, {"branches": 6, "range_cm-1": [351, 367], "kinetic_energy_percent": {"S": 83, "Ga": 16}}, {"branches": 2, "range_cm-1": [387, 398], "kinetic_energy_percent": {"S": 76, "Ga": 23}}], "zero_point_energy_meV_per_atom": 37.5, "vibrational_free_energy_meV_per_atom": {"50 K": 37, "100 K": 34, "200 K": 18, "298 K": -8, "600 K": -129, "1000 K": -349}, "vibrational_entropy_J_per_K_mol_atoms": {"50 K": 2.5, "100 K": 8.9, "200 K": 21.0, "298 K": 29.7, "600 K": 46.3, "1000 K": 58.8}, "isochoric_heat_capacity_J_per_K_mol_atoms": {"50 K": 5.5, "100 K": 13.5, "200 K": 20.6, "298 K": 22.8, "600 K": 24.4, "1000 K": 24.7}, "isochoric_specific_heat_at_298_K_J_per_g_K": 0.444, "mean_on_site_force_constant_N_per_m": {"Y": 113, "Mn": 83, "Ga": 197, "S": 120}, "rms_displacement_along_one_axis_at_298_K_Å": {"Y": 0.092, "Mn": 0.098, "Ga": 0.088, "S": 0.089}, "rms_displacement_along_one_axis_at_0_K_Å": {"Y": 0.042, "Mn": 0.049, "Ga": 0.042, "S": 0.051}, "rms_displacement_by_axis_at_298_K_Å": {"Y": {"c": 0.092, "perpendicular to c": 0.092}, "Mn": {"c": 0.094, "perpendicular to c": 0.101}, "Ga": {"c": 0.077, "perpendicular to c": 0.092}, "S": {"c": 0.088, "perpendicular to c": 0.089}}}, "structure": {"cell": {"a": 9.693, "c": 6.147}, "sites": [["Y", "6c", 0.1516, 0.3794, 0], ["Mn", "2a", 0, 0, 0.3211], ["Ga", "2b", "1/3", "2/3", 0.4251], ["S", "2b", "1/3", "2/3", 0.7907], ["S", "6c", 0.0912, 0.5724, 0.2658], ["S", "6c", 0.1044, 0.2425, 0.587]], "relaxed_in": "r²SCAN", "starting_structure": "a guess, made by putting other elements into another crystal's structure, and relaxing or resizing it with learned potentials"}, "ground_state": {"method": "r²SCAN", "program": "dft", "energy_above_hull_meV_per_atom": 12, "magnetic_order": "antiferromagnetic"}, "notes_on_the_results": {"notes": ["The zone's boundary is listed only where a wave doubles the cell. The softest mode there has 55% of its kinetic energy on Y, 30% on S and 10% on Mn, and moves the atoms mostly perpendicular to c. Y moves furthest.", "The forces are those of its calculated antiferromagnetic order at 0 K.", "The remaining notes are on the crystal's structure and ground state.", "Without a U, the gap in r²SCAN of a compound with moments on an open d shell can be several times too narrow."]}, "run_times": {"this_property": ["r²SCAN single point, 109 runs (spin-polarised): from 31 s (24 atoms, 72 k-points) to 2.4 min (48 atoms, 36 k-points) on 16 vCPUs, summing to 2.6 h.", "PBEsol+U single point (24 atoms, 36 k-points, spin-polarised): 35 s on 4 vCPUs (AMD EPYC).", "PBEsol+U single point (24 atoms, 96 k-points, spin-polarised): 16 s on 16 vCPUs (AMD EPYC).", "PBEsol+U relaxation (24 atoms, 36 k-points, spin-polarised, 6 steps): 26 s on 16 vCPUs (AMD EPYC).", "PBEsol+U single point with band energies, 3 runs (24 atoms, 96 k-points, spin-polarised): from 44 s (bands at 51 k-points) to 68 s (bands at 98 k-points) on 16 vCPUs (AMD EPYC), summing to 2.8 min.", "PBEsol+U DFPT permittivity and Born charges with their ground state (24 atoms, 45 k-points, further k-points of its own for the field's response, spin-polarised): 94 s on 16 vCPUs (AMD EPYC).", "phonopy, phonon spectrum and thermal properties from given force constants (24 atoms): 6 s on 4 vCPUs (AMD EPYC).", "phonopy, phonon density of states from given force constants (24 atoms): 4 s on 4 vCPUs (AMD EPYC).", "phonopy, phonon dispersion from given force constants (24 atoms): 2 s on 4 vCPUs (AMD EPYC).", "Together these used 43 vCPU-hours."]}}